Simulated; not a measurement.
{"formula": "AgMg2InSe4", "space_group": "I-42m", "property": "point defect", "of": {"defect": "Al on Mg's site"}, "method": {"name": "HSE06 supercell at one k-point, with the atoms held where r²SCAN+rVV10 left them after a search in PBEsol, and corrected for its size", "program": "VASP 6.6.1, with our DFT code for the band gap and the permittivities, and pydefect 0.10.1 for the correction", "known_error": "Twenty donors' levels were 0.13 eV from measured ones on average, but the eight deeper than 0.1 eV were 0.3 off and the worst 1.2."}, "notes": ["Charges from +1 to −1 were calculated, in a supercell of 48 atoms whose images lie 11.2 Å apart. There, at one mean-value k-point, away from Γ, VASP relaxed nine defect structures with PBEsol, and then, with r²SCAN+rVV10, the best at each charge that the defect held. A relaxation stops, often at its first step in the second functional, once it is predicted to gain under 4 meV more in the first or 8 meV in the second, and that gain is counted. One that runs out of steps may have up to 50 meV left. The size correction (after Kumagai and Oba) uses a static permittivity of 8.0 to 8.3 by axis.", "Only the nearest neighbours are listed, so longer bonds may be left out.", "A shallow level's depth isn't the hybrid's own, since the model takes its mass and permittivity from the study in r²SCAN.", "The remaining notes are on the crystal's structure and ground state.", "r²SCAN+rVV10 puts Cu's and Ag's filled d levels too high, so such a compound's gap is typically 0.6 to 1.1 eV too narrow, and can close."], "values": {"host_band_gap_eV": 2.21, "stable_charges": [1, 0], "transition_levels": [{"charges": "+1/0", "above_valence_band_eV": 2.18, "below_conduction_band_eV": 0.04, "kind": "shallow donor"}]}, "structure": {"cell": {"a": 6.051, "c": 11.708}, "sites": [["Ag", "2a", 0, 0, 0], ["Mg", "4d", 0, 0.5, 0.25], ["In", "2b", 0, 0, 0.5], ["Se", "8i", 0.2457, 0.2457, 0.371]], "relaxed_in": "r²SCAN+rVV10", "starting_structure": "a calculated one from the Alexandria database"}, "ground_state": {"method": "r²SCAN+rVV10", "program": "our DFT code", "energy_above_hull_meV_per_atom": 17, "magnetic_order": "none"}, "notes_on_the_results": {"notes": ["VASP then ran HSE06 on two of the defect's structures and on the perfect cell, with the atoms held. Those are the states that were stable in r²SCAN or might become so, and the hybrid hasn't tested any other charge. The valence-band top is the perfect cell's highest level, moved by r²SCAN's step from its k-point to the true top, and the gap of 2.2 eV is HSE06's by our DFT code.", "As the Fermi level rises through the gap, the defect's charge goes from +1 to 0. (+1/0) is shallow: no deeper state of its electron was found, and a hydrogen-like model with a calculated band mass of 0.18 free-electron masses binds it by roughly 0.037 eV. No negative state was found to be stable in the gap.", "Counting from the valence-band top, the study from r²SCAN+rVV10's energies, in the same gap, has (+1/0) shallow, about 0.037 eV from the conduction-band bottom by a hydrogen-like model.", "At a charge of +1, it has 4 Se at 2.42 Å, where Mg had 4 Se at 2.57 Å.", "At a charge of −1 the extra electrons spread widely from each of the search's usual starting structures that settled in PBEsol, whose conduction band lies too low. So three distorted starting structures were relaxed again at a k-point where that band lies 0.46 eV higher. The lowest structure that kept those electrons localised was relaxed in r²SCAN+rVV10 at the usual k-point, and kept them there too."]}, "run_times": {"this_property": ["Our DFT code, r²SCAN single point, 2 runs (8 atoms): 8 s (75 k-points) and 13 s (200 k-points) on 4 vCPUs (AMD EPYC).", "Our DFT code, r²SCAN single point with band energies, 3 runs (8 atoms): from 8 s (75 k-points, bands at 3 k-points) to 15 s (75 k-points, bands at 49 k-points) on 4 vCPUs (AMD EPYC), summing to 34 s.", "Our DFT code, HSE06 single point (8 atoms, 75 k-points): 34 s on 16 vCPUs (AMD EPYC).", "Our DFT code, r²SCAN DFPT Γ-point phonons, permittivity and Born charges with their ground state (8 atoms, 75 k-points, further k-points of its own for the field's response): 42 s on 16 vCPUs (AMD EPYC).", "pydefect, finite-size charge corrections, 13 runs: 2 to 3 s each on 4 vCPUs (AMD EPYC), summing to 36 s.", "Its runs, timed or not, include those on the perfect crystal, and the semilocal search for the defect's structures."]}}